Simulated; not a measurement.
{"formula": "MgHg4S5", "space_group": "I-4m2", "property": "shifts of the vibrations at Γ with pressure", "method": {"name": "harmonic modes at Γ, from force constants by displacements in r²SCAN+rVV10, in cells with 1% less and more volume, with the shape and atoms relaxed", "program": "The DFT code, with our own scripts for the modes and their slopes", "known_error": "In our tests on 14 insulators without moments, half of 62 measured slopes, all under 10 cm⁻¹ per GPa, were met within 0.4, and nine in ten within 1.1."}, "notes": ["A Grüneisen parameter is −d ln ν/d ln V, and a slope is that times the frequency over the bulk modulus, both at zero pressure and 0 K.", "Under 50 cm⁻¹ neither a Grüneisen parameter nor a slope counts as a value, since a small error in the forces can change them much.", "In our tests, two codes' Grüneisen parameters differed by up to 0.15 for lines above 170 cm⁻¹, and mostly by up to 0.4 for those from 90 to 150, and none under 90 was compared. For a line near 90 cm⁻¹ that pressure softens fast, they were −5.9 and −4.4.", "Polar modes are taken at their transverse frequencies.", "The values leave out spin–orbit coupling."], "caution": "Some of these results are doubtful; see the notes after them.", "structure": {"cell": {"a": 4.144, "c": 29.047}, "sites": [["Mg", "2a", 0, 0, 0], ["Hg", "4e", 0, 0, 0.1988], ["Hg", "4e", 0, 0, 0.4037], ["S", "2c", 0, 0.5, 0.25], ["S", "4f", 0, 0.5, 0.0448], ["S", "4f", 0, 0.5, 0.6476]], "relaxed_in": "r²SCAN+rVV10", "starting_structure": "a calculated one, made by putting other elements into a structure from the Materials Project or the Crystallography Open Database and relaxing it with the learned potential PET-OMat"}, "values": {"highest_mode_slope_cm-1_per_GPa": 11.6, "highest_mode_gruneisen_parameter": 2.03, "least_gruneisen_parameter_of_modes_from_50_cm-1": -1.8, "modes": [{"frequency_cm-1": 15, "symmetry": "E", "allowed_in": "Raman and infrared", "gruneisen_parameter": null, "slope_cm-1_per_GPa": null, "kinetic_energy_and_motion": "Hg 94%"}, {"frequency_cm-1": 20, "symmetry": "E", "allowed_in": "Raman and infrared", "gruneisen_parameter": null, "slope_cm-1_per_GPa": null, "kinetic_energy_and_motion": "Hg 93%"}, {"frequency_cm-1": 24, "symmetry": "E", "allowed_in": "Raman and infrared", "gruneisen_parameter": null, "slope_cm-1_per_GPa": null, "kinetic_energy_and_motion": "Hg 92%"}, {"frequency_cm-1": 61, "symmetry": "A1", "allowed_in": "Raman", "gruneisen_parameter": 1.3, "slope_cm-1_per_GPa": 1.3, "kinetic_energy_and_motion": "Hg 91%"}, {"frequency_cm-1": 67, "symmetry": "E", "allowed_in": "Raman and infrared", "gruneisen_parameter": -1.8, "slope_cm-1_per_GPa": -1.9, "kinetic_energy_and_motion": "S 50%, Mg 40%"}, {"frequency_cm-1": 73, "symmetry": "B2", "allowed_in": "Raman and infrared", "gruneisen_parameter": 1.4, "slope_cm-1_per_GPa": 1.6, "kinetic_energy_and_motion": "Hg 88%"}, {"frequency_cm-1": 97, "symmetry": "A1", "allowed_in": "Raman", "gruneisen_parameter": 1.2, "slope_cm-1_per_GPa": 1.9, "kinetic_energy_and_motion": "Hg 99%"}, {"frequency_cm-1": 155, "symmetry": "B2", "allowed_in": "Raman and infrared", "gruneisen_parameter": 1.7, "slope_cm-1_per_GPa": 4.3, "kinetic_energy_and_motion": "S 62%, Hg 21%, Mg 17%"}, {"frequency_cm-1": 182, "symmetry": "E", "allowed_in": "Raman and infrared", "gruneisen_parameter": 2.24, "slope_cm-1_per_GPa": 6.6, "kinetic_energy_and_motion": "S 88%; stretches Hg–S"}, {"frequency_cm-1": 211, "symmetry": "E", "allowed_in": "Raman and infrared", "gruneisen_parameter": 2.07, "slope_cm-1_per_GPa": 7.1, "kinetic_energy_and_motion": "S 92%; stretches Hg–S"}, {"frequency_cm-1": 215, "symmetry": "B2", "allowed_in": "Raman and infrared", "gruneisen_parameter": 1.7, "slope_cm-1_per_GPa": 5.9, "kinetic_energy_and_motion": "S 75%, Mg 18%; stretches Hg–S"}, {"frequency_cm-1": 238, "symmetry": "E", "allowed_in": "Raman and infrared", "gruneisen_parameter": 1.73, "slope_cm-1_per_GPa": 6.7, "kinetic_energy_and_motion": "S 92%; stretches Hg–S"}, {"frequency_cm-1": 253, "symmetry": "E", "allowed_in": "Raman and infrared", "gruneisen_parameter": 1.72, "slope_cm-1_per_GPa": 7.1, "kinetic_energy_and_motion": "S 94%; stretches Hg–S"}, {"frequency_cm-1": 261, "symmetry": "A1", "allowed_in": "Raman", "gruneisen_parameter": 1.25, "slope_cm-1_per_GPa": 5.3, "kinetic_energy_and_motion": "S 91%; stretches Hg–S"}, {"frequency_cm-1": 275, "symmetry": "B2", "allowed_in": "Raman and infrared", "gruneisen_parameter": 1.45, "slope_cm-1_per_GPa": 6.5, "kinetic_energy_and_motion": "S 98%; stretches Hg–S"}, {"frequency_cm-1": 276, "symmetry": "A1", "allowed_in": "Raman", "gruneisen_parameter": 1.32, "slope_cm-1_per_GPa": 5.9, "kinetic_energy_and_motion": "S 99%; stretches Hg–S"}, {"frequency_cm-1": 348, "symmetry": "B2", "allowed_in": "Raman and infrared", "gruneisen_parameter": 1.13, "slope_cm-1_per_GPa": 6.3, "kinetic_energy_and_motion": "Mg 60%, S 40%; stretches Mg–S"}, {"frequency_cm-1": 353, "symmetry": "E", "allowed_in": "Raman and infrared", "gruneisen_parameter": 2.03, "slope_cm-1_per_GPa": 11.6, "kinetic_energy_and_motion": "Mg 53%, S 47%; stretches Mg–S"}], "bulk_modulus_GPa": 62, "percent_change_of_axes_for_1_percent_of_volume": {"a": 0.31, "c": 0.38}}, "ground_state": {"method": "r²SCAN+rVV10", "program": "dft", "energy_above_hull_meV_per_atom": 50, "magnetic_order": "none"}, "notes_on_the_results": {"notes": ["The lowest frequency is too near zero to tell whether the crystal would distort, since for such a vibration a real one under 20 cm⁻¹ can't be told from an imaginary one.", "Its harmonic spectrum, by frozen waves, leaves it unsettled whether any mode is imaginary.", "The remaining notes are on the crystal's structure and ground state.", "In r²SCAN+rVV10, a gap as narrow as this crystal's is often half the real one, or less."]}, "run_times": {"this_property": ["r²SCAN+rVV10 relaxation in a fixed cell, 5 runs (10 atoms, 243 k-points): from 8 s (1 step) to 15 s (3 steps) on 16 vCPUs (AMD EPYC), summing to 54 s.", "r²SCAN+rVV10 finite-difference Γ-point phonons with their ground state, 4 runs (10 atoms): from 1.9 min (243 k-points) to 5.2 min (675 k-points) on 16 vCPUs (AMD EPYC), summing to 16 min.", "Together these used 4.6 vCPU-hours."]}}